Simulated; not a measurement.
{"formula": "Rb3BiPa2O9", "space_group": "P-3m1", "property": "electric field gradients and quadrupole couplings", "method": {"name": "r²SCAN", "program": "dft", "known_error": "In our tests on 74 crystals, 83 quadrupole couplings of various elements lay typically 10% from the measured ones, and within 25% four times in five, though small ones can be far off."}, "notes": ["The gradients are for atoms at rest. Vzz is the tensor's principal value of largest size. A coupling is the size of eQVzz/h, for the isotope's tabulated quadrupole moment Q (Stone, IAEA, INDC(NDS)-0833, 2021, and for Bi arXiv:2503.19488). A site's number counts its element's sites in the structure's order. The gradients are calculated with harder PAW data than usual, which can change the gradients at elements other than Bi by about a tenth.", "Spin–orbit coupling is left out, which can move the gradients at and beside Bi and Pa. In our tests it moved some heavy elements' by next to nothing, and Bi's in Bi₂Se₃ by over half.", "The remaining notes are on the crystal's structure and ground state.", "Few compounds of Pa have been made, so a missing competing phase is likelier than usual.", "Where empty 5f levels set the gap, that in r²SCAN can be far narrower than a hybrid functional's, and we haven't tested it against measurement.", "With spin–orbit coupling a gap in r²SCAN is usually too narrow, so it needn't be nearer the real one than the gap without."], "values": {"sites": {"Rb1": {"Vzz_1e21_V_per_m2": -0.74, "asymmetry": 0.0, "isotope": "87Rb", "quadrupole_coupling_size_MHz": 2.38, "highest_NQR_line_MHz": 1.19}, "Rb2": {"Vzz_1e21_V_per_m2": 0.42, "asymmetry": 0.0, "isotope": "87Rb", "quadrupole_coupling_size_MHz": 1.35, "highest_NQR_line_MHz": 0.677}, "Bi": {"Vzz_1e21_V_per_m2": 0.45, "asymmetry": 0.0, "Vzz_axis": "along c", "isotope": "209Bi", "quadrupole_coupling_size_MHz": 4.58, "highest_NQR_line_MHz": 0.763}, "Pa": {"Vzz_1e21_V_per_m2": -0.68, "asymmetry": 0.0}, "O1": {"Vzz_1e21_V_per_m2": 1.04, "asymmetry": 0.0, "isotope": "17O", "quadrupole_coupling_size_MHz": 0.641, "highest_NQR_line_MHz": 0.192}, "O2": {"Vzz_1e21_V_per_m2": 9.75, "asymmetry": 0.0, "isotope": "17O", "quadrupole_coupling_size_MHz": 6.03, "highest_NQR_line_MHz": 1.81}}}, "structure": {"cell": {"a": 6.114, "c": 7.492}, "sites": [["Rb", "1a", 0, 0, 0], ["Rb", "2d", "1/3", "2/3", 0.3355], ["Bi", "1b", 0, 0, 0.5], ["Pa", "2d", "1/3", "2/3", 0.8283], ["O", "3e", 0.5, 0, 0], ["O", "6i", 0.1643, 0.8357, 0.6641]], "relaxed_in": "r²SCAN", "starting_structure": "a calculated one from the Alexandria database"}, "ground_state": {"method": "r²SCAN", "program": "dft", "energy_above_hull_meV_per_atom": 0, "magnetic_order": "none"}, "notes_on_the_results": {"notes": ["By Löwdin's projections, Bi's p orbital along the axis of Vzz holds 0.58 electrons, and the two across it 0.58 each on average. These counts move charge from anions to cations, so they compare only between sites with like neighbours, and to about 0.03 electron. In our tests an imbalance of under 0.2 electron followed the gradient poorly."]}, "run_times": {"this_property": ["r²SCAN single point with electric field gradients (15 atoms, 144 k-points, 800 eV cutoff): 71 s on 4 vCPUs (Intel Xeon).", "r²SCAN single point (15 atoms, 144 k-points): 32 s on 4 vCPUs (Intel Xeon).", "Together these used 6.9 vCPU-minutes."]}}